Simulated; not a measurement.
{"material": "Ba₀.₅Ca₀.₅ZrO₃/SrZr₀.₇₅Hf₀.₂₅O₃ on PrScO₃(001)", "family": "junctions of perovskite oxides", "design": {"substrate": "PrScO3", "face": "001", "first": "Ba0.5Ca0.5ZrO3", "second": "SrZr0.75Hf0.25O3"}, "junction": "Ba₀.₅Ca₀.₅ZrO₃/SrZr₀.₇₅Hf₀.₂₅O₃ on PrScO₃(001)", "structure": "perovskite", "substrate": "PrScO₃", "face": "(001)", "method": {"program": "dft", "version": "0.2.0 for most permittivities and relaxations of superlattices", "settings": "PAW at 520 eV. Each layer is relaxed in r²SCAN as a strained bulk crystal. Its band edges are those of a dielectric-dependent hybrid, which is PBE0 with its share of exact exchange set once to the inverse of the layer's electronic permittivity in r²SCAN. r²SCAN adds the shifts from a finer k-mesh and from spin–orbit coupling. The potentials at the atoms of an r²SCAN superlattice line up the two layers, whose middles are held while the interfaces relax, and the barriers are the mean of its two interfaces'."}, "check_against_measurements": {"summary": "The barrier for holes was compared with five measured junctions (Schafranek et al., 2011; Treske et al., 2015; Baniecki et al., 2017; Kim et al., 2019; Hoffmann et al., 2026), which are too few for a verdict. Two of the five are photoemission values that their authors think 0.3 and 0.4 eV too small, and two more junctions were left out since laboratories disagree. Its mean error was 0.58 eV in a value, more than the measured values' mean size of 0.34 eV, and 0.43 eV in a change between two junctions, which beats predicting no change (0.73 eV) only through one of the five. Two barriers calculated as 1.1 eV were measured as 0.16 and 0.30 eV, and one calculated as −0.54 eV as 0.15 eV. HSE06, which hadn't been chosen beforehand, did better on the same five, with 0.37 eV in a value and 0.16 eV in a change. The barrier for electrons did worse than predicting no change, with a mean error of 1.2 eV on six junctions, whose values were derived from valence offsets and gaps, or from tunnelling fits that their authors call underestimates (Kim et al., 2017 and 2019; Cho et al., 2021). Alloys and the gaps are unchecked.", "properties": {"barrier for holes": {"bar": "missed, with too few cases, an error in a change of 0.43 eV, against a bar of 0.35 and 0.73 for predicting no change, and an error in a value of 0.58 eV, against a bar of 0.17", "least_change_taken_as_resolved": "0.75 eV"}}, "failed": {"barrier for electrons": "an error in a change of 0.83 eV, against a bar of 0.13 and 0.27 for predicting no change"}}, "warnings": "An alloy is one small ordered cell, the interfaces are undoped, and the atoms don't vibrate. Whether a layer could be grown, or would relax its strain, separate or take another structure, is untested. Each bulk layer keeps a centre of inversion, so a ferroelectric is calculated unpolarised. The superlattice's free planes can polarise. In five junctions with a titanate, barring their moves in the plane changed the r²SCAN line-up by up to 0.05 eV. Relaxed in the DFT code's r²SCAN, eleven alloys' lattice constants lay from 0.1% below to 0.8% above the interpolated ones, so an alloy's strains can be out by that much. Two B cations in equal amounts are in rock-salt order, whose gap may be far from a random alloy's. The layers share an AO plane at one interface and a BO₂ plane at the other, and the barriers are the mean of the two. Those planes leave no charge even where the cations' valences differ, so any electron gas is left out.", "definitions": "The barrier for electrons is the second layer's conduction edge less the first's, and that for holes is the first's valence edge less the second's. Of the four methods, the last is the result, and the only one that the check against measurements speaks of. The substrate only sets the lattice in the plane. Strain is positive under tension, against a lattice that in an alloy is interpolated linearly between calculated ones.", "barriers_from_the_first_layer_into_the_second_eV": {"r²SCAN": {"electrons": 0.43, "holes": -0.086}, "HSE06": {"electrons": 0.455, "holes": -0.075}, "dielectric-dependent hybrid": {"electrons": 0.488, "holes": -0.0}, "that hybrid with spin–orbit coupling": {"electrons": 0.476, "holes": -0.004}}, "calculated_alignment": "between straddling and staggered, as one barrier is under 0.1 eV", "layers": [{"material": "Ba₀.₅Ca₀.₅ZrO₃", "is_an_ordered_model_of_an_alloy": true, "strains_along_the_cell_vectors_in_the_plane_percent": [-1.74, -1.74], "principal_strains_in_the_plane_percent": [-1.74, -1.74], "strain_along_the_growth_percent": 2.15, "mean_bonds_A": {"Zr–O": 2.098}, "mean_B_O_B_angles_degrees": {"in the plane": 153.5, "across the plane": 157.4}, "electronic_permittivity_r2scan": 4.4, "share_of_exact_exchange": 0.227, "orbitals_of_the_edges_r2scan": {"valence": {"O 2p": 0.977, "Zr 4p": 0.006, "Ba 5p": 0.018}, "conduction": {"O 2p": 0.036, "Zr 4d": 0.963}}, "gap_eV": {"r²SCAN": 4.009, "HSE06": 5.019, "dielectric-dependent hybrid": 5.551, "that hybrid with spin–orbit coupling": 5.53}, "structure_before_relaxing_A": {"symbols": ["O", "O", "O", "O", "O", "O", "O", "O", "O", "O", "O", "O", "Zr", "Zr", "Zr", "Zr", "Ba", "Ca", "Ba", "Ca"], "cell": [[5.708, 0.0, 0.0], [0.0, 5.708, 0.0], [0.0, 0.0, 8.30191]], "positions": [[1.2843, 1.5697, -0.207552], [4.1383, 1.2843, 0.207552], [1.5697, 4.4237, -0.207552], [4.4237, 4.1383, 0.207552], [0.285394, 0.0, 2.075477], [2.568606, 2.854, 2.075477], [1.2843, 1.5697, 4.358507], [4.1383, 1.2843, 3.943403], [1.5697, 4.4237, 4.358507], [4.4237, 4.1383, 3.943403], [-0.285394, 0.0, 6.226432], [3.139394, 2.854, 6.226432], [0.0, 0.0, 0.0], [2.854, 2.854, 0.0], [0.0, 0.0, 4.150955], [2.854, 2.854, 4.150955], [2.854, 0.0, 2.075477], [0.0, 2.854, 2.075477], [2.854, 0.0, 6.226432], [0.0, 2.854, 6.226432]]}, "structure_after_relaxing_A": {"symbols": ["O", "O", "O", "O", "O", "O", "O", "O", "O", "O", "O", "O", "Zr", "Zr", "Zr", "Zr", "Ba", "Ca", "Ba", "Ca"], "cell": [[5.708, 0.0, 0.0], [0.0, 5.708, 0.0], [0.0, 0.0, 8.391444]], "positions": [[1.131451, 1.722526, 7.972964], [4.02484, 1.170887, 0.000188], [1.68316, 4.537113, 8.391256], [4.576549, 3.985474, 0.41848], [0.176508, 0.380392, 2.097861], [2.47359, 2.677682, 2.097861], [1.131451, 1.722526, 4.614202], [4.02484, 1.170887, 4.195534], [1.68316, 4.537113, 4.19591], [4.576549, 3.985474, 3.777242], [5.531492, -0.380392, 6.293583], [3.23441, 3.030318, 6.293583], [0.0, 0.0, -0.0], [2.854, 2.854, -0.0], [0.0, 0.0, 4.195722], [2.854, 2.854, 4.195722], [2.929571, -0.075624, 2.097861], [0.087315, 2.76672, 2.097861], [2.778429, 0.075624, 6.293583], [-0.087315, 2.94128, 6.293583]]}}, {"material": "SrZr₀.₇₅Hf₀.₂₅O₃", "is_an_ordered_model_of_an_alloy": true, "strains_along_the_cell_vectors_in_the_plane_percent": [-1.65, -1.65], "principal_strains_in_the_plane_percent": [-1.65, -1.65], "strain_along_the_growth_percent": 1.16, "mean_bonds_A": {"Zr–O": 2.088, "Hf–O": 2.074}, "mean_B_O_B_angles_degrees": {"in the plane": 154.1, "across the plane": 158.9}, "electronic_permittivity_r2scan": 4.21, "share_of_exact_exchange": 0.237, "orbitals_of_the_edges_r2scan": {"valence": {"O 2p": 0.977, "Sr 5s": 0.009}, "conduction": {"O 2p": 0.027, "Zr 4d": 0.808, "Hf 5d": 0.164}}, "gap_eV": {"r²SCAN": 4.354, "HSE06": 5.4, "dielectric-dependent hybrid": 6.039, "that hybrid with spin–orbit coupling": 6.002}, "structure_before_relaxing_A": {"symbols": ["O", "O", "O", "O", "O", "O", "O", "O", "O", "O", "O", "O", "Zr", "Zr", "Zr", "Hf", "Sr", "Sr", "Sr", "Sr"], "cell": [[5.708, 0.0, 0.0], [0.0, 5.708, 0.0], [0.0, 0.0, 8.290551]], "positions": [[1.2843, 1.5697, -0.207266], [4.1383, 1.2843, 0.207266], [1.5697, 4.4237, -0.207266], [4.4237, 4.1383, 0.207266], [0.285397, 0.0, 2.072638], [2.568603, 2.854, 2.072638], [1.2843, 1.5697, 4.352542], [4.1383, 1.2843, 3.938009], [1.5697, 4.4237, 4.352542], [4.4237, 4.1383, 3.938009], [-0.285397, 0.0, 6.217913], [3.139397, 2.854, 6.217913], [0.0, 0.0, 0.0], [2.854, 2.854, 0.0], [0.0, 0.0, 4.145276], [2.854, 2.854, 4.145276], [2.854, 0.0, 2.072638], [0.0, 2.854, 2.072638], [2.854, 0.0, 6.217913], [0.0, 2.854, 6.217913]]}, "structure_after_relaxing_A": {"symbols": ["O", "O", "O", "O", "O", "O", "O", "O", "O", "O", "O", "O", "Zr", "Zr", "Zr", "Hf", "Sr", "Sr", "Sr", "Sr"], "cell": [[5.708, 0.0, 0.0], [0.0, 5.708, 0.0], [0.000623, -0.000918, 8.303049]], "positions": [[1.162296, 1.692346, 8.012101], [4.015142, 1.161547, 0.28895], [1.693481, 4.545535, 8.014099], [4.546327, 4.014736, 0.290948], [0.377648, 0.091477, 2.076583], [2.480945, 2.941963, 2.085987], [1.186887, 1.677666, 4.441523], [4.029482, 1.184792, 3.863534], [1.679141, 4.52229, 4.439515], [4.521736, 4.029416, 3.861527], [5.330975, -0.092395, 6.226467], [3.227678, 2.765119, 6.217063], [0.0, 0.0, -0.0], [2.854, 2.854, -0.0], [0.000312, -0.000459, 4.151525], [2.854312, 2.853541, 4.151525], [2.879498, -0.164587, 2.082774], [-0.024439, 2.690483, 2.082376], [2.829125, 0.163669, 6.220275], [0.025062, 3.016599, 6.220674]]}}], "superlattice": {"thicknesses_A": {"Ba₀.₅Ca₀.₅ZrO₃": 23.1, "SrZr₀.₇₅Hf₀.₂₅O₃": 27.0}, "atoms_held": [1, 3, 6, 8, 11, 14, 17, 20, 23, 26, 29, 31, 34, 36, 39, 42, 45, 48, 51, 53, 56, 59, 63, 66, 70, 73, 76, 79, 82, 85, 89, 92, 95, 98, 102, 105, 108, 111, 115, 118], "structure_before_relaxing_A": {"symbols": ["O", "O", "O", "O", "O", "O", "O", "O", "O", "O", "O", "O", "O", "O", "O", "O", "O", "O", "O", "O", "O", "O", "O", "O", "O", "O", "O", "O", "O", "O", "O", "O", "O", "Zr", "Zr", "Zr", "Zr", "Zr", "Zr", "Zr", "Zr", "Zr", "Zr", "Zr", "Ba", "Ba", "Ba", "Ca", "Ca", "Ca", "Ba", "Ba", "Ca", "Ca", "Ca", "O", "O", "O", "O", "O", "O", "O", "O", "O", "O", "O", "O", "O", "O", "O", "O", "O", "O", "O", "O", "O", "O", "O", "O", "O", "O", "O", "O", "O", "O", "O", "O", "O", "O", "O", "O", "O", "O", "O", "Zr", "Zr", "Zr", "Zr", "Zr", "Zr", "Zr", "Zr", "Zr", "Zr", "Hf", "Hf", "Hf", "Sr", "Sr", "Sr", "Sr", "Sr", "Sr", "Sr", "Sr", "Sr", "Sr", "Sr", "Sr", "Sr"], "cell": [[5.708, 0.0, 0.0], [0.0, 5.708, 0.0], [0.002025, -0.002984, 50.06138]], "positions": [[1.133476, 1.719542, 49.6429], [1.131451, 1.722526, 7.972964], [1.131451, 1.722526, 16.364408], [4.02484, 1.170887, 8.391632], [4.02484, 1.170887, 16.783076], [1.685185, 4.53413, 50.061192], [1.68316, 4.537113, 8.391256], [1.68316, 4.537113, 16.7827], [4.576549, 3.985474, 8.809924], [4.576549, 3.985474, 17.201368], [0.176508, 0.380392, 2.097861], [0.176508, 0.380392, 10.489305], [0.176508, 0.380392, 18.880749], [2.47359, 2.677682, 2.097861], [2.47359, 2.677682, 10.489305], [2.47359, 2.677682, 18.880749], [1.131451, 1.722526, 4.614202], [1.131451, 1.722526, 13.005646], [1.131451, 1.722526, 21.39709], [4.02484, 1.170887, 4.195534], [4.02484, 1.170887, 12.586978], [4.02484, 1.170887, 20.978422], [1.68316, 4.537113, 4.19591], [1.68316, 4.537113, 12.587354], [1.68316, 4.537113, 20.978798], [4.576549, 3.985474, 3.777242], [4.576549, 3.985474, 12.168686], [4.576549, 3.985474, 20.56013], [5.531492, 5.327608, 6.293583], [5.531492, 5.327608, 14.685027], [3.23441, 3.030318, 6.293583], [3.23441, 3.030318, 14.685027], [3.23441, 3.030318, 23.076471], [0.0, 0.0, 0.0], [5.708, 0.0, 8.391444], [5.708, 0.0, 16.782888], [2.854, 2.854, 8.391444], [2.854, 2.854, 16.782888], [5.708, 0.0, 4.195722], [5.708, 0.0, 12.587166], [5.708, 0.0, 20.97861], [2.854, 2.854, 4.195722], [2.854, 2.854, 12.587166], [2.854, 2.854, 20.97861], [2.929571, 5.632376, 2.097861], [2.929571, 5.632376, 10.489305], [2.929571, 5.632376, 18.880749], [0.087315, 2.76672, 2.097861], [0.087315, 2.76672, 10.489305], [0.087315, 2.76672, 18.880749], [2.778429, 0.075624, 6.293583], [2.778429, 0.075624, 14.685027], [5.620685, 2.94128, 6.293583], [5.620685, 2.94128, 14.685027], [5.620685, 2.94128, 23.076471], [1.161829, 1.693034, 24.861285], [1.162452, 1.692116, 33.164334], [1.163075, 1.691198, 41.467383], [4.015298, 1.161318, 25.441183], [4.015921, 1.1604, 33.744232], [4.016544, 1.159482, 42.047281], [4.015142, 1.161547, 0.28895], [1.693014, 4.546224, 24.863283], [1.693637, 4.545306, 33.166332], [1.69426, 4.544387, 41.469381], [4.546483, 4.014507, 25.443181], [4.547106, 4.013588, 33.74623], [4.547729, 4.012671, 42.049279], [4.546327, 4.014736, 0.290948], [0.377804, 0.091248, 27.228816], [0.378427, 0.09033, 35.531865], [0.37905, 0.089412, 43.834914], [2.481101, 2.941734, 27.23822], [2.481724, 2.940816, 35.541269], [2.482347, 2.939897, 43.844318], [1.187043, 1.677437, 29.593756], [1.187666, 1.676519, 37.896805], [1.188289, 1.675601, 46.199854], [4.029638, 1.184563, 29.015767], [4.030261, 1.183644, 37.318816], [4.030884, 1.182726, 45.621865], [1.679297, 4.52206, 29.591748], [1.67992, 4.521142, 37.894797], [1.680543, 4.520224, 46.197846], [4.521892, 4.029186, 29.01376], [4.522515, 4.028269, 37.316809], [4.523138, 4.02735, 45.619858], [5.330508, 5.616294, 23.075651], [5.331131, 5.615376, 31.3787], [5.331754, 5.614458, 39.681749], [5.332377, 5.61354, 47.984798], [3.227834, 2.76489, 31.369296], [3.228457, 2.763972, 39.672345], [3.22908, 2.763054, 47.975394], [5.708156, -0.000229, 25.152233], [5.708779, -0.001147, 33.455282], [5.709402, -0.002065, 41.758331], [2.854156, 2.85377, 25.152233], [2.854779, 2.852852, 33.455282], [2.855402, 2.851934, 41.758331], [2.854, 2.854, -0.0], [5.708468, -0.000688, 29.303758], [5.709091, -0.001606, 37.606807], [5.709714, -0.002524, 45.909856], [2.854468, 2.853312, 29.303758], [2.855091, 2.852394, 37.606807], [2.855714, 2.851476, 45.909856], [2.879654, 5.543184, 27.235007], [2.880277, 5.542266, 35.538056], [2.8809, 5.541348, 43.841105], [5.683717, 2.690254, 27.234609], [5.68434, 2.689336, 35.537658], [5.684963, 2.688418, 43.840707], [2.828658, 0.164358, 23.069459], [2.829281, 0.16344, 31.372508], [2.829904, 0.162522, 39.675557], [2.830527, 0.161604, 47.978606], [0.025218, 3.016369, 31.372907], [0.025841, 3.015451, 39.675956], [0.026464, 3.014533, 47.979005]]}, "structure_after_relaxing_A": {"symbols": ["O", "O", "O", "O", "O", "O", "O", "O", "O", "O", "O", "O", "O", "O", "O", "O", "O", "O", "O", "O", "O", "O", "O", "O", "O", "O", "O", "O", "O", "O", "O", "O", "O", "Zr", "Zr", "Zr", "Zr", "Zr", "Zr", "Zr", "Zr", "Zr", "Zr", "Zr", "Ba", "Ba", "Ba", "Ca", "Ca", "Ca", "Ba", "Ba", "Ca", "Ca", "Ca", "O", "O", "O", "O", "O", "O", "O", "O", "O", "O", "O", "O", "O", "O", "O", "O", "O", "O", "O", "O", "O", "O", "O", "O", "O", "O", "O", "O", "O", "O", "O", "O", "O", "O", "O", "O", "O", "O", "O", "Zr", "Zr", "Zr", "Zr", "Zr", "Zr", "Zr", "Zr", "Zr", "Zr", "Hf", "Hf", "Hf", "Sr", "Sr", "Sr", "Sr", "Sr", "Sr", "Sr", "Sr", "Sr", "Sr", "Sr", "Sr", "Sr"], "cell": [[5.708, 0.0, 0.0], [0.0, 5.708, 0.0], [0.002025, -0.002984, 50.06138]], "positions": [[1.215206, 1.644802, 49.766234], [1.131451, 1.722526, 7.972964], [1.118759, 1.726417, 16.381375], [4.02484, 1.170887, 8.391632], [4.017395, 1.16469, 16.83041], [1.710093, 4.524706, 49.814423], [1.68316, 4.537113, 8.391256], [1.6857, 4.539615, 16.773219], [4.576549, 3.985474, 8.809924], [4.573603, 3.978274, 17.19339], [0.191864, 0.327314, 2.1095], [0.176508, 0.380392, 10.489305], [0.204682, 0.343839, 18.892684], [2.452162, 2.744199, 2.099961], [2.47359, 2.677682, 10.489305], [2.454154, 2.727314, 18.900443], [1.110951, 1.72897, 4.597753], [1.131451, 1.722526, 13.005646], [1.173836, 1.696298, 21.4084], [4.009641, 1.162496, 4.14592], [4.02484, 1.170887, 12.586978], [4.002797, 1.118895, 20.967134], [1.683657, 4.543289, 4.22074], [1.68316, 4.537113, 12.587354], [1.723917, 4.544881, 21.22537], [4.573575, 3.972635, 3.801217], [4.576549, 3.985474, 12.168686], [4.636046, 3.941896, 20.551722], [5.519942, 5.334117, 6.29767], [5.531492, 5.327608, 14.685027], [3.233753, 3.016413, 6.293347], [3.23441, 3.030318, 14.685027], [3.349884, 2.894511, 23.064122], [0.008783, -0.002894, -0.002166], [5.708, 0.0, 8.391444], [5.705467, -0.012434, 16.793141], [2.854, 2.854, 8.391444], [2.846446, 2.851027, 16.793515], [5.697477, -0.015627, 4.196211], [5.708, -0.0, 12.587166], [5.720328, 0.005796, 21.012896], [2.843512, 2.854301, 4.195021], [2.854, 2.854, 12.587166], [2.892982, 2.852866, 21.011891], [2.90561, 5.620145, 2.068042], [2.929571, 5.632376, 10.489305], [2.921145, 5.609174, 18.91921], [0.076073, 2.715025, 2.150033], [0.087315, 2.76672, 10.489305], [0.076403, 2.7299, 18.84676], [2.777174, 0.081011, 6.290384], [2.778429, 0.075624, 14.685027], [5.618982, 2.945604, 6.29494], [5.620685, 2.94128, 14.685027], [5.711406, 3.026907, 23.022297], [1.127022, 1.736347, 24.687323], [1.162452, 1.692116, 33.164334], [1.164289, 1.690947, 41.461509], [3.998823, 1.148942, 25.364593], [4.015921, 1.1604, 33.744232], [4.015575, 1.153321, 42.039324], [4.020269, 1.135922, 0.02538], [1.720434, 4.576593, 24.922929], [1.693637, 4.545306, 33.166332], [1.697824, 4.543709, 41.479655], [4.538085, 4.033308, 25.479214], [4.547106, 4.013588, 33.74623], [4.552803, 4.009067, 42.050245], [4.630512, 3.939667, 0.438779], [0.380311, 0.143303, 27.198592], [0.378427, 0.09033, 35.531865], [0.374556, 0.107597, 43.834528], [2.484159, 2.888806, 27.213173], [2.481724, 2.940816, 35.541269], [2.492676, 2.912125, 43.842913], [1.188676, 1.679005, 29.597163], [1.187666, 1.676519, 37.896805], [1.201027, 1.664611, 46.22824], [4.030959, 1.181177, 29.016119], [4.030261, 1.183644, 37.318816], [4.035212, 1.173314, 45.670368], [1.682929, 4.522814, 29.551358], [1.67992, 4.521142, 37.894797], [1.697987, 4.526311, 46.138667], [4.520997, 4.034321, 28.985435], [4.522515, 4.028269, 37.316809], [4.532498, 4.020294, 45.594168], [5.361214, 5.402361, 23.055337], [5.340345, 5.609892, 31.368125], [5.331754, 5.614458, 39.681749], [5.372491, 5.525272, 47.989532], [3.225016, 2.773639, 31.360161], [3.228457, 2.763972, 39.672345], [3.219866, 2.866862, 47.974909], [5.713678, -0.003894, 25.11726], [5.708779, -0.001147, 33.455282], [5.711143, -0.001918, 41.757231], [2.85591, 2.861688, 25.118657], [2.854779, 2.852852, 33.455282], [2.859791, 2.848711, 41.757376], [2.889358, 2.851801, -0.001538], [5.713665, 0.004925, 29.285202], [5.709091, -0.001606, 37.606807], [5.718886, -0.018865, 45.909102], [2.856722, 2.847724, 29.286398], [2.855091, 2.852394, 37.606807], [2.862496, 2.853001, 45.908219], [2.895043, 5.53482, 27.20888], [2.880277, 5.542266, 35.538056], [2.885455, 5.541848, 43.847223], [5.686551, 2.700506, 27.2167], [5.68434, 2.689336, 35.537658], [5.696124, 2.685742, 43.83541], [2.837226, 0.157669, 23.085859], [2.82983, 0.158669, 31.358084], [2.829904, 0.162522, 39.675557], [2.836594, 0.150633, 47.959117], [0.025587, 3.016305, 31.367412], [0.025841, 3.015451, 39.675956], [0.034078, 2.975372, 48.004441]]}}, "run_times": ["r²SCAN relaxation of a strained layer in the DFT code, 4 runs (20 atoms): 38 to 77 s each on 16 vCPUs (AMD EPYC, Intel Xeon).", "r²SCAN bands and permittivity of a strained layer in the DFT code, 2 runs (20 atoms): 64 to 235 s each on 16 vCPUs (AMD EPYC, Intel Xeon).", "r²SCAN, HSE06, dielectric-dependent hybrid and spin–orbit levels of a strained layer in the DFT code, 2 runs (20 atoms): 131 to 335 s each on 16 vCPUs (AMD EPYC, Intel Xeon).", "r²SCAN relaxation of the superlattice (120 atoms): 500 s on 16 vCPUs (Intel Xeon)."]}